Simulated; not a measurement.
{"formula": "La3Bi2Te", "space_group": "Immm", "property": "electric field gradients and quadrupole couplings", "method": {"name": "r²SCAN+rVV10", "program": "dft", "known_error": "In our tests on 74 crystals, 83 quadrupole couplings of various elements lay typically 10% from the measured ones, and within 25% four times in five, though small ones can be far off."}, "notes": ["The gradients are for atoms at rest. Vzz is the tensor's principal value of largest size. A coupling is the size of eQVzz/h, for the isotope's tabulated quadrupole moment Q (Stone, IAEA, INDC(NDS)-0833, 2021, and for Bi arXiv:2503.19488). A site's number counts its element's sites in the structure's order. The gradients are calculated with harder PAW data than usual, which can change the gradients at elements other than Bi by about a tenth.", "Spin–orbit coupling is left out, which can move the gradients at and beside Bi and Te. In our tests it moved some heavy elements' by next to nothing, and Bi's in Bi₂Se₃ by over half."], "caution": "Some of these results are doubtful; see the notes after them.", "values": {"sites": {"La1": {"Vzz_1e21_V_per_m2": 5.04, "asymmetry": 0.02, "isotope": "139La", "quadrupole_coupling_size_MHz": 25.1, "highest_NQR_line_MHz": 5.37}, "La2": {"Vzz_1e21_V_per_m2": -2.52, "asymmetry": 0.12, "isotope": "139La", "quadrupole_coupling_size_MHz": 12.5, "highest_NQR_line_MHz": 2.68}, "Bi": {"Vzz_1e21_V_per_m2": 2.24, "asymmetry": 0.93, "Vzz_axis": "along b (towards a neighbouring La)", "isotope": "209Bi", "quadrupole_coupling_size_MHz": 22.8, "highest_NQR_line_MHz": 3.53}, "Te": {"Vzz_1e21_V_per_m2": 1.63, "asymmetry": 0.32}}}, "structure": {"cell": {"a": 4.651, "b": 6.571, "c": 13.93}, "sites": [["La", "2a", 0, 0, 0], ["La", "4i", 0, 0, 0.3317], ["Bi", "4j", 0.5, 0, 0.1663], ["Te", "2d", 0.5, 0, 0.5]], "relaxed_in": "r²SCAN+rVV10", "starting_structure": "a calculated one from the Open Quantum Materials Database"}, "ground_state": {"method": "r²SCAN+rVV10", "program": "dft", "energy_above_hull_meV_per_atom": 0, "magnetic_order": "none"}, "notes_on_the_results": {"notes": ["By Löwdin's projections, Bi's p orbital along the axis of Vzz holds 1.28 electrons, and the two across it 1.29 each on average. These counts move charge from anions to cations, so they compare only between sites with like neighbours, and to about 0.03 electron. In our tests an imbalance of under 0.2 electron followed the gradient poorly.", "At La1, La2 and Te, a coarser mesh of k-points may change the gradient by up to a quarter, or by 0.04 × 10²¹ V/m² where it is small.", "Where the asymmetry is near 1, Vzz's sign and axis say little."]}, "run_times": {"this_property": ["r²SCAN+rVV10 single point with electric field gradients, 2 runs (6 atoms, 800 eV cutoff): 27 s (960 k-points) and 64 s (2,000 k-points) on 16 vCPUs (AMD EPYC).", "r²SCAN+rVV10 single point (6 atoms, 432 k-points): 33 s on 4 vCPUs (AMD EPYC).", "Together these used 26 vCPU-minutes."]}}